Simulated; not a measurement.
{"formula": "Cs4RuO5", "space_group": "C2", "property": "Mössbauer parameters", "of": {"nucleus": "99Ru"}, "method": {"name": "r²SCAN", "program": "dft", "known_error": "In our tests its isomer shifts missed 11 measured ones by 0.06 mm/s on average, of a range of 1.9."}, "notes": ["The parameters are for atoms at rest. Velocities are for the γ ray of 89.4 keV. The coupling is eQVzz, for the excited level's tabulated quadrupole moment Q of +231 mb (Stone, IAEA, INDC(NDS)-0833, 2021).", "The hyperfine field rests on the calculated magnetic order, leaves out its orbital and dipolar parts, which can be as large, and isn't given as a value. In our tests on two oxides, with parallel spins, it was 0.9 and 2.9 times the measured one.", "The isomer shift is against Ru metal, from the density at the nucleus by a straight line that is fitted to the measured shifts of 11 sites. Four of those are complex ions, which we calculated in salts of our own choice. We haven't compared this nucleus's calculated couplings with measured ones.", "The gradients are those of the magnetic state, whose order, uneven filling of the orbitals or slight distortion can give a site a gradient or an asymmetry that the structure's symmetry forbids.", "The gradient at Ru depends on how its open d shell is filled, which spin–orbit coupling, left out here, can change. In our tests on four salts of Fe with nearly degenerate d orbitals, the splittings were mostly 1.6 to 3 times too large.", "The remaining notes are on the crystal's structure and ground state.", "r²SCAN can choose the wrong magnetic order, or give one to a crystal that really has none."], "caution": "The crystal's structure or ground state is in some doubt; see the notes after the results.", "values": {"sites": {"Ru": {"isomer_shift_mm_per_s": 0.36, "quadrupole_coupling_mm_per_s": -2.0, "Vzz_1e21_V_per_m2": -25.8, "asymmetry": 0.13, "Vzz_axis": "towards a neighbouring O", "contact_hyperfine_field_T": null}}}, "structure": {"cell": {"a": 11.812, "b": 6.277, "c": 8.133, "beta": 128.84}, "sites": [["Cs", "4c", 0.1167, 0, 0.8317], ["Cs", "4c", 0.194, 0.5409, 0.5924], ["Ru", "2a", 0, 0.5037, 0], ["O", "2a", 0, 0.2175, 0], ["O", "4c", 0.0701, 0.5021, 0.836], ["O", "4c", 0.1624, 0.6445, 0.212]], "relaxed_in": "r²SCAN", "starting_structure": "a calculated one from the Alexandria database"}, "ground_state": {"method": "r²SCAN", "program": "dft", "energy_above_hull_meV_per_atom": 0, "magnetic_order": "antiferromagnetic"}, "notes_on_the_results": {"notes": ["At Ru the calculation gives a contact hyperfine field of size 29.8 T.", "By Löwdin's projections, Ru's d orbitals hold 5.96 electrons, and dxy + dx²−y² − (dxz + dyz)/2 − dz² is −0.39, with z along the axis of Vzz. These counts move charge from anions to cations, so they compare only between sites with like neighbours, and to about 0.03 electron. A positive imbalance makes Vzz more positive, but uneven p orbitals, which aren't counted, often outweigh it.", "The remaining notes are on the crystal's structure and ground state.", "The crystal's relaxation began in space group I4 with 10 atoms in the primitive cell, and didn't keep that symmetry.", "Learned potentials relaxed some other structures of this formula and put them higher, and DFT didn't calculate them, so one may still be lower.", "Without a U, the gap in r²SCAN of a compound with moments on an open d shell can be several times too narrow.", "The ground state leaves out spin–orbit coupling, which is strong on Ru, and can change or remove the moments, and with them the order and any gap."]}, "run_times": {"this_property": ["r²SCAN single point with electric field gradients (20 atoms, 80 k-points, spin-polarised): 29 s on 16 vCPUs (AMD EPYC).", "r²SCAN single point (20 atoms, 80 k-points, spin-polarised): 33 s on 16 vCPUs (AMD EPYC).", "Together these used 17 vCPU-minutes."]}}